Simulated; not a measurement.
{"formula": "CaBi2SnO6", "space_group": "R3", "property": "dielectric response", "method": {"name": "r²SCAN perturbation theory, at 0 K", "program": "dft", "known_error": "In our tests of r²SCAN on salts of Pb or Bi, without spin–orbit coupling, the static permittivity was typically 17% from the measured one and up to 68% (12 crystals), and no electronic permittivity under 10 was compared with a measurement."}, "notes": ["r²SCAN can greatly overstate the polar distortion of a salt of Pb or Bi, and the frequencies and the static permittivity may then be well off.", "The indices and the reflectance, at normal incidence, hold well below the gap and above the vibrations, and the polarisability is by Clausius and Mossotti's relation. A single permittivity is a mean over directions, and the single index and the reflectance follow from the mean electronic permittivity. The principal indices are listed lowest first, and the birefringence is their spread.", "Tensors have x along a and y in the plane of a and b, and a Born tensor is that of the atom at its site's listed position, with a row for each direction of the field. An element's sites are numbered in the structure's order.", "The listed frequencies are harmonic, at Γ and transverse, with each degenerate set given once. Stability away from Γ wasn't calculated.", "The static permittivity is for a cell that keeps its shape, so it leaves out any part from a piezoelectric strain.", "The remaining notes are on the crystal's structure and ground state.", "With spin–orbit coupling a gap in r²SCAN is usually too narrow, so it needn't be nearer the real one than the gap without."], "caution": "Some of these results are doubtful; see the notes after them.", "values": {"static_permittivity": 34.5, "electronic_permittivity": 5.04, "ionic_permittivity": 29.5, "refractive_index": 2.24, "principal_refractive_indices": [2.204, 2.264, 2.264], "birefringence": 0.06, "reflectance_below_the_gap": 0.147, "electronic_polarisability_Å3_per_formula_unit": 20.3, "static_permittivity_tensor": [[40.1, 0, 0], [0, 40.1, 0], [0, 0, 23.3]], "electronic_permittivity_tensor": [[5.12, 0, 0], [0, 5.12, 0], [0, 0, 4.86]], "born_charges_e": [{"site": "Ca", "mean": 2.49, "tensor": [[2.55, 0.06, 0], [-0.06, 2.55, 0], [0, 0, 2.37]]}, {"site": "Bi1", "mean": 4.54, "tensor": [[4.86, -0.56, 0], [0.56, 4.86, 0], [0, 0, 3.9]]}, {"site": "Bi2", "mean": 4.41, "tensor": [[4.26, 0.53, 0], [-0.53, 4.26, 0], [0, 0, 4.69]]}, {"site": "Sn", "mean": 3.89, "tensor": [[3.96, 0.18, 0], [-0.18, 3.96, 0], [0, 0, 3.74]]}, {"site": "O1", "mean": -2.58, "tensor": [[-2.66, -0.28, 0.18], [-0.47, -2.74, -0.82], [0.33, -0.81, -2.35]]}, {"site": "O2", "mean": -2.53, "tensor": [[-1.97, 0, -0.07], [0.33, -3.06, -1.02], [-0.27, -0.78, -2.56]]}], "infrared_active_frequencies_cm-1": [73, 107, 133, 145, 229, 239, 253, 258, 270, 287, 317, 319, 371, 458, 474, 531, 547, 621], "permittivity_that_each_adds": [10.5, 0.05, 6.4, 3.22, 0.8, 2.44, 0.46, 0.3, 0.0, 2.38, 0.59, 1.68, 0.18, 0.1, 0.08, 0.33, 0.03, 0.0], "other_optical_frequencies_cm-1": [], "highest_polar_longitudinal_frequency_cm-1": 622}, "structure": {"cell": {"a": 5.89, "c": 14.804}, "sites": [["Ca", "3a", 0, 0, 0], ["Bi", "3a", 0, 0, 0.2175], ["Bi", "3a", 0, 0, 0.717], ["Sn", "3a", 0, 0, 0.5082], ["O", "9b", 0.0111, 0.4187, 0.7793], ["O", "9b", 0.033, 0.7551, 0.6069]], "relaxed_in": "r²SCAN", "starting_structure": "a calculated one from the Alexandria database"}, "ground_state": {"method": "r²SCAN", "program": "dft", "energy_above_hull_meV_per_atom": 39, "magnetic_order": "none"}, "notes_on_the_results": {"notes": ["The k-mesh may be coarse for the vibrations. It wasn't refined further, since a small error in their forces would change the static permittivity by under 4%.", "Of the 29.5 that the ions add to the mean permittivity, 10.5 comes from the vibration at 73 cm⁻¹ (kinetic energy 81% Bi), 6.40 from that at 133 cm⁻¹ (48% Bi, 23% Sn and 23% O) and 3.22 from that at 145 cm⁻¹ (42% O, 31% Bi and 19% Sn). The polar vibrations' mean frequency, weighted by what each adds and taken over inverse squares, is 107 cm⁻¹.", "The lowest optical vibration's kinetic energy is 81% Bi, and the highest one's 100% O.", "The remaining notes are on the crystal's structure and ground state.", "Without spin–orbit coupling, a wide gap in r²SCAN of an oxide of Bi is typically within about 10% of the measured edge of absorption."]}, "run_times": {"this_property": ["r²SCAN DFPT Γ-point phonons, permittivity and Born charges with their ground state (10 atoms, 4×4×4 k-mesh, further k-points of its own for the field's response): 18 s on 16 vCPUs (Intel Xeon)."]}}